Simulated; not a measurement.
{"formula": "La2Pd4GaSb3", "space_group": "P-4m2", "property": "orbital make-up of the electronic states", "method": {"name": "r²SCAN, with Löwdin's projections of the states", "program": "our DFT code", "known_error": "In our tests on 61 crystals, our DFT code and VASP agreed within 0.05 eV on a centre and 1 point on a share nine times in ten, but another choice of orbitals often changes a share by 10 to 60% of itself, and typically moves a centre by 0.1 eV, or by 0.3 for an early metal's d and 0.7 for a metal's p."}, "notes": ["Our DFT code projects the states on free atoms' orbitals, made orthogonal by Löwdin's method, and our own script averages over energy, so counts and shares are approximate.", "A shell's centre is the mean energy of the middle 80% of its filled states, over all its element's atoms, and its marks are the means around their 10% and 90% points. Its count includes its share of the bonds, so a formally empty shell has one too.", "Energies are from the Fermi level, and states are counted down to −12 eV, or −17 for La 5d, Ga 4s, Ga 4p, Sb 5s and Sb 5p. A shell may have gaps between its marks, so its centre is a mean and needn't be a level. Weight in a distant band can pull a mark far out, and the centre too.", "Densities of states are of both spins, and are converged to about 5%, except beside narrow peaks and in dips. Those at the Fermi level are averaged over about 0.1 eV, so beside a steep edge they take in its tail.", "The rest of the states lies in shells that aren't named, such as most elements' outer s, or in no orbital, as between the atoms. Most metals' empty p shells aren't projected on, so their neighbours' counts and shares take in part of that weight.", "The d shell of La is wide enough to take in part of the neighbours' states, so its weight in the filled states and at the Fermi level can be too high.", "The f shell of La is empty in the free atom, so its count is mixed in from other states, and its weight in the filled states and at the Fermi level depends much on the projection.", "These states are calculated without spin–orbit coupling, which would split Sb 5p."], "values": {"filled_shells": {"La 5d": {"electrons_per_atom": 2.1, "centre_eV": -2.38, "lower_mark_eV": null, "upper_mark_eV": -0.4}, "La 4f": {"electrons_per_atom": 0.2, "centre_eV": -1.73, "lower_mark_eV": -4.9, "upper_mark_eV": -0.2}, "Pd 4d": {"electrons_per_atom": 9.3, "centre_eV": -3.49, "lower_mark_eV": -5.0, "upper_mark_eV": -1.8}, "Ga 4s": {"electrons_per_atom": 1.3, "centre_eV": -6.34, "lower_mark_eV": -8.2, "upper_mark_eV": -1.4}, "Ga 4p": {"electrons_per_atom": 2.1, "centre_eV": -2.93, "lower_mark_eV": null, "upper_mark_eV": -0.5}, "Sb 5s": {"electrons_per_atom": 1.5, "centre_eV": -10.09, "lower_mark_eV": -10.9, "upper_mark_eV": -5.0}, "Sb 5p": {"electrons_per_atom": 3.4, "centre_eV": -3.52, "lower_mark_eV": -5.5, "upper_mark_eV": -0.8}}, "states_at_the_fermi_level_per_eV_per_atom": 0.42, "mean_states_per_eV_per_atom_in_ranges_from_the_fermi_level": {"−1.5 to 0 eV": 0.57, "−0.3 to 0 eV": 0.42, "0 to 0.3 eV": 0.43, "0 to 1.5 eV": 0.36}, "shares_at_the_fermi_level_percent": {"Sb 5p": 26, "La 5d": 25, "Pd 4d": 23, "Ga 4p": 8, "La 4f": 5, "Ga 4s": 3, "Sb 5s": 3, "the rest": 6}, "states_at_the_fermi_level_per_eV_per_atom_of_its_element": {"La 5d": 0.53, "La 4f": 0.11, "Pd 4d": 0.24, "Ga 4s": 0.13, "Ga 4p": 0.34, "Sb 5s": 0.039, "Sb 5p": 0.36}}, "structure": {"cell": {"a": 4.536, "c": 10.675}, "sites": [["La", "2g", 0, 0.5, 0.2488], ["Pd", "1a", 0, 0, 0], ["Pd", "1b", 0.5, 0.5, 0], ["Pd", "2g", 0, 0.5, 0.6212], ["Ga", "1c", 0.5, 0.5, 0.5], ["Sb", "1d", 0, 0, 0.5], ["Sb", "2g", 0, 0.5, 0.8657]], "relaxed_in": "r²SCAN", "starting_structure": "a calculated one from the Alexandria database"}, "ground_state": {"method": "r²SCAN", "program": "our DFT code", "energy_above_hull_meV_per_atom": 15, "magnetic_order": "none"}, "notes_on_the_results": {"notes": ["Part of La 5d lies far down, among the s bands, which pull its lower mark down to −7.3 eV, so that isn't given as a value.", "Part of Ga 4p lies far down, among the s bands, which pull its lower mark down to −7.6 eV, so that isn't given as a value.", "Within 1.5 eV of the Fermi level the density of states, per eV and atom and averaged over about 0.1 eV, is highest (0.72) at −1.00 eV. Within 1.5 eV of the Fermi level it is lowest (0.21) at +1.15 eV."]}, "run_times": {"this_property": ["Our DFT code, r²SCAN single point with density of states (10 atoms, 256 k-points, 1,350-point k-mesh for the density of states): 43 s on 16 vCPUs (AMD EPYC)."]}}